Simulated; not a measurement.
{"capacitor": "A film of polar (Pca2₁) Hf₀.₅Zr₀.₅O₂ (001), 8 cation planes thick, at the polar bulk's lattice, between Si-ended CoSi₂(001) electrodes, with 1/2 O added and 1/2 H added for each outermost cation at the top face", "model": "It's a periodic stack at 0 K, which starts as one domain with abrupt, coherent interfaces, though the search may move their outermost anions. One slab of the electrode joins the film's top to the next image's bottom, which shorts the capacitor. The cell's area is 26.4 Å², each plane has 2 of the film's cations, and the electrodes are strained onto it. The alloy is one ordered arrangement, with the same composition in every layer, so its gap can differ from a random alloy's. Unless a change is named, the film starts stoichiometric, with each face ending in half of a plane of O, one for each outermost cation. Polarisation is counted from the cubic fluorite's, with every O kept between its two planes of cations.", "method": "Plane-wave PAW DFT in VASP 6.6.1 at 520 eV, with 6 irreducible k-points, Gaussian smearing of 0.15 eV and no spin. For each face the learned potential PET-MAD proposed structures, from a basin-hopping search of the registry and the outermost atoms' places, at one orientation of the electrode. Where it found several low ones, they were ranked by three DFT steps each, in a film of 6 cation planes whose middle was held as in the bulk. The whole stack's atoms and its third cell vector were then relaxed in r²SCAN+rVV10, with PET-MAD proposing the steps. Every other method is a single point on that structure. A barrier is the distance from the Fermi level to the film's band edge, extrapolated to its outermost cations along the straight line of the electrostatic potential at its middle's atoms, whose slope is the field. In a polar (001) fluorite that line is fitted with a tail from each face, which falls to 31% a plane, so its field is the one that the middle would have without the faces' distortions. r²SCAN+rVV10's edges are those of a crystal that repeats the film's middle, on a Γ-centred mesh and without spin–orbit coupling. Each other method's edges are those, moved by its difference from r²SCAN+rVV10 in the bulk. r²SCAN+rVV10, PBEsol, LDA and RPBE, whose gaps are too small, are each self-consistent in the whole stack, as is TASK, whose gap is wider. The values with HSE06's edges keep r²SCAN+rVV10's potential and Fermi level in the stack. The polarisation is the Berry phase of the crystal that repeats the middle, and the displacement field adds the electrons' response to the film's field, by PBEsol's optical permittivity. A layer's offset is null where it lacks a fifth or more of the bulk's anions. A contact is a pair within 1.2 times the sum of its covalent radii, and isn't a bond where anions lie between two metals.", "known_errors": "These ideal interfaces miss our marks against measured ones, which are rough, oxidised and full of defects. Our 52 barriers with HSE06's edges are a mean of 0.6 eV (28%) off, counting three that we couldn't calculate as wholly wrong, and their changes between electrodes 0.47 eV (94%), with 71% of signs right. In GaN the Fermi level always came out too near the valence band, by up to 1.2 eV. In our own tests, HSE06 in the whole stack differed from its edges alone by a mean of 0.15 eV, and by up to 0.7 (25%). An electrode twice as thick moved two stacks' barriers by up to 0.07 eV (3%), and Quantum ESPRESSO matched VASP's PBEsol barriers to a mean of 0.01 eV (under 1%). The barriers' changes on switching also miss our mark. Eight are a mean of 0.7 eV (130%) from measured ones, which is worse than guessing no change. SrRuO₃'s screening length on BaTiO₃ is 2.1 and 3.4 times two measured ones. An electrode twice as thick moved two stacks' changes by 0.05 eV (14 and 10%). The four built-in voltages that we checked against measurements were a mean of 1.3 V (about 190%) off, and two had the wrong sign. These energies have no measured values to be checked against. Faces of nearly the same energy can have very different barriers, and the search can miss a lower one. Between HfO₂, Hf₀.₅Zr₀.₅O₂ and ZrO₂ on one electrode, beyond the usual shift between those films, 30% of the barriers differed by over 0.25 eV (14% of their mean), and the worst by 2.5 eV, which can reverse the change on switching. So such a difference may come from the face that was found, and not from the film or electrode.", "numerical_checks": {"polarised_upwards": "The relaxation took 7 DFT points, and left a largest force of 0.028 eV/Å. With the faces' tails fitted, r²SCAN+rVV10's voltage across the film, as the top's barrier less the bottom's, is -1.02 V, where a plain line gives -0.99. A single point with spin ended with no moment over 0.05 µB. A finer k-mesh moves PBEsol's barriers by up to 0.028 eV (0.7% of its gap), and the voltage across the film from -0.793 to -0.781 V (by 2%).", "polarised_downwards": "The relaxation took 5 DFT points, and left a largest force of 0.020 eV/Å. With the faces' tails fitted, r²SCAN+rVV10's voltage across the film, as the top's barrier less the bottom's, is 0.84 V, where a plain line gives 0.94. A single point with spin ended with no moment over 0.05 µB. A finer k-mesh moves PBEsol's barriers by up to 0.016 eV (0.4% of its gap), and the voltage across the film from 0.689 to 0.664 V (by 4%)."}, "doubts": ["The electrode is strained by up to 5.1%.", "Some of these results are doubtful; see the notes after them."], "the_film's_bulk": {"lattice": "stress-free", "atoms_in_its_cell": 12, "that_cell's_r²SCAN+rVV10_edges_A": [5.245, 5.035, 5.057], "angles_deg": [90.0, 90.0, 90.0], "gaps_eV": {"r²SCAN+rVV10": 4.59, "PBEsol": 4.03, "LDA": 3.97, "RPBE": 4.14, "TASK": 5.33, "HSE06": 5.75}, "the_polar_phase's_r²SCAN+rVV10_polarisation_across_the_film_uC_per_cm2": 54.7, "its_PBEsol_optical_permittivity": 5.22}, "the_electrodes": {"crystal": "fluorite-type CoSi₂", "face": "Si-ended CoSi₂(001)", "r²SCAN+rVV10_bulk_a_b_c_A": [5.307, 5.307, 5.307], "principal_strains_to_fit_the_film_percent": [-1.2, -5.1], "atomic_planes": 7, "atoms_in_its_first_plane": {"Si": 4}}, "on_switching": {"about": "Each polarity has its own lowest interfaces, so these include any change in their bonding or registry, which a real electrode may not follow. The effective screening length is ε₀ times the barrier's change over the displacement field's, and is negative where that bonding outweighs the imperfect screening.", "the_bottom_electrode": {"electron_barrier_with_the_polarisation_pointing_away_less_towards_it_eV": {"r²SCAN+rVV10": -0.2, "PBEsol": -0.21, "LDA": -0.21, "RPBE": -0.21, "TASK": -0.24, "the_methods_agree_in_sign": "yes", "PBEsol_on_a_finer_k-mesh": -0.25}, "r²SCAN+rVV10_effective_screening_length_A": -0.02}, "the_top_electrode": {"electron_barrier_with_the_polarisation_pointing_away_less_towards_it_eV": {"r²SCAN+rVV10": 2.06, "PBEsol": 1.69, "LDA": 1.65, "RPBE": 1.84, "TASK": 2.43, "the_methods_agree_in_sign": "yes", "PBEsol_on_a_finer_k-mesh": 1.7}, "r²SCAN+rVV10_effective_screening_length_A": 0.21}, "built-in_voltage_as_the_top's_electron_barrier_less_the_bottom's_interpolated_to_no_displacement_field_V": {"r²SCAN+rVV10": -0.11, "PBEsol": -0.07, "LDA": -0.04, "RPBE": -0.11, "TASK": -0.17, "the_methods_agree_in_sign": "too close to tell"}, "mean_of_the_two_electron_barriers_upwards_less_downwards_eV": {"r²SCAN+rVV10": -1.13, "PBEsol": -0.95, "LDA": -0.93, "RPBE": -1.02, "TASK": -1.33, "the_methods_agree_in_sign": "yes"}, "energy_polarised_upwards_less_downwards_J_per_m2": {"r²SCAN+rVV10": 0.39, "PBEsol": 0.33, "LDA": 0.32, "RPBE": 0.33, "the_methods_agree_in_sign": "yes", "PBEsol_on_a_finer_k-mesh": 0.34}, "r²SCAN+rVV10_voltage_on_the_top_electrode_that_would_make_both_equally_stable_to_first_order_V": -0.45}, "what_the_change_does": {"about": "These are against the same capacitor with no change. The changed face was searched afresh, so they include any change in its reconstruction or registry, which can outweigh a small change's own effect. The O comes from O₂ and the H comes from H₂ at 0 K, with no zero-point energy or correction of the molecule's binding.", "without_the_change": "It stays polar, with 101% of the bulk's polarisation across its middle.", "polarised_upwards": {"outcome": "It stays polar, with 82% of the bulk's polarisation across its middle.", "shift_of_the_top's_electron_barrier_eV": {"r²SCAN+rVV10": -1.13, "PBEsol": -0.92, "LDA": -0.87, "RPBE": -1.03, "TASK": -1.4, "the_methods_agree_in_sign": "yes"}, "energy_of_the_change_eV_for_each_OH_added": {"r²SCAN+rVV10": -4.09, "PBEsol": -3.86, "LDA": -4.43, "RPBE": -3.15, "the_methods_agree_in_sign": "yes", "PBEsol_on_a_finer_k-mesh": -3.85}}, "polarised_downwards": {"outcome": "It stays polar, with 85% of the bulk's polarisation across its middle.", "shift_of_the_top's_electron_barrier_eV": {"r²SCAN+rVV10": 0.88, "PBEsol": 0.75, "LDA": 0.78, "RPBE": 0.79, "TASK": 1.02, "the_methods_agree_in_sign": "yes"}, "energy_of_the_change_eV_for_each_OH_added": {"r²SCAN+rVV10": -4.73, "PBEsol": -4.4, "LDA": -4.95, "RPBE": -3.7, "the_methods_agree_in_sign": "yes", "PBEsol_on_a_finer_k-mesh": -4.4}}}, "polarised_upwards": {"outcome": "It stays polar, with 82% of the bulk's polarisation across its middle.", "between_the_outermost_cation_planes_A": 17.74, "barriers_at_the_bottom_and_top_eV": {"HSE06's edges on r²SCAN+rVV10's line-up": {"for_electrons": [1.82, 0.8], "for_holes": [3.92, 4.94]}, "r²SCAN+rVV10": {"for_electrons": [1.4, 0.38], "for_holes": [3.18, 4.2]}, "PBEsol": {"for_electrons": [1.16, 0.36], "for_holes": [2.85, 3.65]}, "LDA": {"for_electrons": [1.09, 0.34], "for_holes": [2.87, 3.62]}, "RPBE": {"for_electrons": [1.23, 0.32], "for_holes": [2.9, 3.8]}, "TASK": {"for_electrons": [1.72, 0.48], "for_holes": [3.59, 4.83]}, "PBEsol_on_a_finer_k-mesh": {"for_electrons": [1.13, 0.35], "for_holes": [2.88, 3.66]}}, "upward_field_in_the_film_MV_per_cm": {"r²SCAN+rVV10": -5.7, "PBEsol": -4.5, "LDA": -4.2, "RPBE": -5.1, "TASK": -7.0}, "r²SCAN+rVV10_in_the_middle": {"upward_polarisation_of_its_structure_at_no_field_uC_per_cm2": 45.1, "upward_displacement_field_uC_per_cm2": 42.4, "strain_across_the_film_percent": 0.3}, "r²SCAN+rVV10_cation_planes_from_the_bottom": {"height_A": [0.0, 2.52, 5.06, 7.6, 10.14, 12.67, 15.21, 17.74], "cations'_offset_above_their_layer's_anions_A": [null, 0.24, 0.25, 0.25, 0.25, 0.24, 0.25, 0.24], "that_offset_in_the_bulk_A": [0.29, 0.29, 0.29, 0.29, 0.29, 0.29, 0.29, 0.29], "states_at_the_Fermi_level_per_eV_and_cation": [0.062, 0.008, 0.0003, 7.3e-05, 0.00028, 0.0021, 0.029, 0.047], "cations'_mean_Bader_charge_e": [2.57, 2.67, 2.67, 2.67, 2.67, 2.67, 2.67, 2.6]}, "r²SCAN+rVV10_interfaces": {"bottom": {"outermost_cations_to_the_electrode's_first_plane_A": 2.8, "that_plane's_buckling_A": 0.12, "outermost_non-metals'_heights_beyond_those_cations_A": {"O": [1.18, 1.18]}, "contacts_from_the_film_to_the_electrode": [{"pair": "O–Si", "per_nm2": 7.6, "shortest_and_mean_A": [1.68, 1.68]}, {"pair": "Zr–Si", "per_nm2": 11.4, "shortest_and_mean_A": [3.1, 3.28]}, {"pair": "Hf–Si", "per_nm2": 11.4, "shortest_and_mean_A": [3.18, 3.3]}], "Bader_charge_of_the_electrode's_nearer_half_e_per_nm2": 3.85, "outermost_non-metals'_mean_Bader_charges_e": {"O": -1.5}, "search": "Of 192 structures relaxed on PET-MAD, no other was distinct and low enough to try in DFT."}, "top": {"outermost_cations_to_the_electrode's_first_plane_A": 2.7, "that_plane's_buckling_A": 0.17, "outermost_non-metals'_heights_beyond_those_cations_A": {"H": [1.13], "O": [0.88, 0.88, 1.02]}, "contacts_from_the_film_to_the_electrode": [{"pair": "H–Si", "per_nm2": 3.8, "shortest_and_mean_A": [1.68, 1.68]}, {"pair": "O–Si", "per_nm2": 11.4, "shortest_and_mean_A": [1.72, 1.75]}, {"pair": "Hf–Si", "per_nm2": 15.1, "shortest_and_mean_A": [3.26, 3.32]}, {"pair": "Zr–Si", "per_nm2": 15.1, "shortest_and_mean_A": [3.29, 3.3]}], "Bader_charge_of_the_electrode's_nearer_half_e_per_nm2": 7.76, "outermost_non-metals'_mean_Bader_charges_e": {"H": -0.67, "O": -1.46}, "search": "PET-MAD relaxed 192 structures, and DFT tried 4. In J/m² over the chosen one they had 0.00, 0.10, 0.13, 0.14 in r²SCAN+rVV10, roughly, and 0.00, 0.13, 0.18, 0.20 on PET-MAD."}}, "r²SCAN+rVV10_structure": {"formula": "O33Zr8Hf8H1Si16Co6", "cell_A": [[0.002, 5.035, 0.0], [-5.245, 0.0, 0.0], [0.085, 0.028, 31.331]], "atoms_x_y_z_A": "Si -3.81 3.85 -5.55; Si -1.19 3.85 -5.55; Si -1.18 1.33 -5.50; Si -3.80 1.33 -5.50; Co -5.11 2.62 -4.10; Co -2.50 0.04 -4.09; Si -1.30 3.74 -2.86; Si -3.93 3.97 -2.86; Si -3.66 1.44 -2.75; Si -1.03 1.21 -2.74; O -4.02 3.94 -1.18; O -1.40 3.74 -1.18; Zr -2.76 2.62 -0.02; Hf -0.14 4.94 0.02; O -1.86 0.94 0.73; O -4.49 1.60 0.75; O -3.83 3.98 1.28; O -1.18 3.60 1.29; Zr -2.43 4.98 2.52; Hf -5.05 2.62 2.52; O -3.31 1.63 3.28; O -0.68 0.95 3.29; O -4.02 3.98 3.81; O -1.38 3.62 3.81; Hf -0.15 4.96 5.06; Zr -2.77 2.62 5.07; O -1.89 0.92 5.81; O -4.52 1.60 5.83; O -3.83 3.97 6.35; O -1.18 3.60 6.35; Zr -2.44 4.98 7.60; Hf -5.06 2.62 7.60; O -3.32 1.63 8.35; O -0.69 0.96 8.37; O -1.38 3.61 8.88; O -4.03 3.98 8.89; Hf -0.15 4.96 10.13; Zr -2.77 2.62 10.14; O -1.90 0.92 10.88; O -4.52 1.60 10.91; O -1.18 3.60 11.41; O -3.83 3.98 11.43; Zr -2.44 4.98 12.67; Hf -5.07 2.62 12.67; O -3.32 1.64 13.41; O -0.69 0.96 13.45; O -1.39 3.62 13.93; O -4.03 3.99 13.98; Zr -2.79 2.64 15.21; Hf -0.17 4.95 15.21; O -4.53 1.60 15.97; O -1.90 0.92 15.98; O -1.26 3.56 16.44; O -3.89 4.00 16.55; Hf -5.06 2.63 17.73; Zr -2.39 5.02 17.76; O -3.96 1.10 18.63; O -1.38 1.63 18.63; O -0.80 4.15 18.76; H -3.50 3.56 18.87; Si -1.53 1.80 20.37; Si -4.11 0.96 20.39; Si -0.63 4.34 20.46; Si -3.30 3.45 20.54; Co -2.39 0.12 21.52; Co -5.05 2.61 21.53; Si -1.11 1.37 23.03; Si -3.73 1.35 23.03; Si -3.71 3.87 23.05; Si -1.09 3.88 23.05; Co -2.41 2.60 24.41; Co -5.03 0.11 24.41"}}, "polarised_downwards": {"outcome": "It stays polar, with 85% of the bulk's polarisation across its middle.", "between_the_outermost_cation_planes_A": 17.77, "barriers_at_the_bottom_and_top_eV": {"HSE06's edges on r²SCAN+rVV10's line-up": {"for_electrons": [2.02, 2.86], "for_holes": [3.73, 2.89]}, "r²SCAN+rVV10": {"for_electrons": [1.59, 2.43], "for_holes": [2.99, 2.15]}, "PBEsol": {"for_electrons": [1.37, 2.05], "for_holes": [2.65, 1.96]}, "LDA": {"for_electrons": [1.3, 1.99], "for_holes": [2.66, 1.97]}, "RPBE": {"for_electrons": [1.44, 2.16], "for_holes": [2.69, 1.97]}, "TASK": {"for_electrons": [1.96, 2.9], "for_holes": [3.36, 2.41]}, "PBEsol_on_a_finer_k-mesh": {"for_electrons": [1.38, 2.05], "for_holes": [2.64, 1.97]}}, "upward_field_in_the_film_MV_per_cm": {"r²SCAN+rVV10": 4.7, "PBEsol": 3.9, "LDA": 3.9, "RPBE": 4.1, "TASK": 5.3}, "r²SCAN+rVV10_in_the_middle": {"upward_polarisation_of_its_structure_at_no_field_uC_per_cm2": -46.3, "upward_displacement_field_uC_per_cm2": -44.1, "strain_across_the_film_percent": 0.2}, "r²SCAN+rVV10_cation_planes_from_the_bottom": {"height_A": [0.0, 2.56, 5.08, 7.61, 10.15, 12.68, 15.22, 17.77], "cations'_offset_above_their_layer's_anions_A": [null, -0.25, -0.26, -0.25, -0.25, -0.25, -0.23, -0.17], "that_offset_in_the_bulk_A": [-0.29, -0.29, -0.29, -0.29, -0.29, -0.29, -0.29, -0.29], "states_at_the_Fermi_level_per_eV_and_cation": [0.19, 0.0068, 0.00051, 4.1e-05, 6e-06, 6.2e-05, 0.001, 0.012], "cations'_mean_Bader_charge_e": [2.34, 2.67, 2.67, 2.67, 2.67, 2.67, 2.67, 2.68]}, "r²SCAN+rVV10_interfaces": {"bottom": {"outermost_cations_to_the_electrode's_first_plane_A": 2.34, "that_plane's_buckling_A": 0.08, "outermost_non-metals'_heights_beyond_those_cations_A": {"O": [0.66, 0.66]}, "contacts_from_the_film_to_the_electrode": [{"pair": "O–Si", "per_nm2": 7.6, "shortest_and_mean_A": [1.72, 1.72]}, {"pair": "Zr–Si", "per_nm2": 15.1, "shortest_and_mean_A": [2.85, 2.95]}, {"pair": "Hf–Si", "per_nm2": 15.1, "shortest_and_mean_A": [2.86, 2.99]}], "Bader_charge_of_the_electrode's_nearer_half_e_per_nm2": 2.04, "outermost_non-metals'_mean_Bader_charges_e": {"O": -1.49}, "search": "PET-MAD relaxed 192 structures, and DFT tried 3. In J/m² over the chosen one they had 0.00, 0.24, 0.01 in r²SCAN+rVV10, roughly, and 0.00, 0.15, 0.22 on PET-MAD."}, "top": {"outermost_cations_to_the_electrode's_first_plane_A": 2.95, "that_plane's_buckling_A": 0.13, "outermost_non-metals'_heights_beyond_those_cations_A": {"H": [1.51], "O": [1.26, 1.26, 1.3]}, "contacts_from_the_film_to_the_electrode": [{"pair": "H–Si", "per_nm2": 3.8, "shortest_and_mean_A": [1.54, 1.54]}, {"pair": "O–Si", "per_nm2": 11.4, "shortest_and_mean_A": [1.65, 1.66]}, {"pair": "Hf–Si", "per_nm2": 3.8, "shortest_and_mean_A": [3.39, 3.39]}], "Bader_charge_of_the_electrode's_nearer_half_e_per_nm2": 10.47, "outermost_non-metals'_mean_Bader_charges_e": {"H": -0.66, "O": -1.48}, "search": "PET-MAD relaxed 192 structures, and DFT tried 2. In J/m² over the chosen one they had 0.00, 0.00 in r²SCAN+rVV10, roughly, and 0.00, 0.10 on PET-MAD."}}, "r²SCAN+rVV10_structure": {"formula": "O33Zr8Hf8H1Si16Co6", "cell_A": [[0.002, 5.035, 0.0], [-5.245, 0.0, 0.0], [-2.277, 2.368, 31.191]], "atoms_x_y_z_A": "Co -0.26 2.50 -6.43; Co -2.89 0.01 -6.43; Si -4.20 3.78 -5.09; Si -1.57 3.77 -5.08; Si -1.58 1.26 -5.05; Si -4.19 1.26 -5.04; Co -0.26 5.01 -3.63; Co -2.89 2.54 -3.62; Si -4.20 3.80 -2.38; Si -1.61 3.81 -2.38; Si -1.55 1.27 -2.31; Si -4.21 1.28 -2.30; O -4.25 3.82 -0.66; O -1.61 3.71 -0.66; Zr -2.87 0.20 -0.02; Hf -0.25 2.33 0.02; O -1.38 1.05 1.22; O -4.02 1.48 1.22; O -0.68 3.41 1.85; O -3.31 4.17 1.88; Zr -2.45 2.47 2.56; Hf -5.07 0.07 2.56; O -1.22 1.06 3.78; O -3.86 1.46 3.78; O -4.56 4.12 4.35; O -1.94 3.41 4.38; Zr -2.79 0.09 5.08; Hf -0.17 2.42 5.08; O -1.39 1.08 6.33; O -4.04 1.46 6.33; O -0.69 3.45 6.86; O -3.32 4.15 6.88; Zr -2.45 2.45 7.61; Hf -5.07 0.09 7.62; O -1.20 1.07 8.87; O -3.84 1.45 8.87; O -4.54 4.11 9.39; O -1.91 3.43 9.41; Zr -2.78 0.09 10.15; Hf -0.16 2.44 10.15; O -1.40 1.09 11.41; O -4.04 1.47 11.41; O -0.71 3.48 11.89; O -3.33 4.15 11.94; Zr -2.45 2.45 12.68; Hf -5.08 0.10 12.68; O -1.17 1.10 13.95; O -3.83 1.45 13.97; O -4.54 4.08 14.41; O -1.87 3.44 14.44; Zr -2.76 0.07 15.19; Hf -0.17 2.45 15.26; O -1.44 1.05 16.52; O -4.08 1.40 16.56; O -3.42 3.99 16.80; O -0.82 3.46 16.99; Zr -2.54 2.40 17.76; Hf -5.01 5.02 17.77; O -0.95 1.29 19.03; O -3.53 0.93 19.03; O -4.13 3.47 19.07; H -1.49 3.81 19.28; Si -3.42 0.71 20.68; Si -0.86 1.47 20.69; Si -4.25 3.27 20.71; Si -1.58 3.96 20.81; Co -5.13 4.92 21.92; Co -2.57 2.34 21.93; Si -3.86 3.62 23.37; Si -1.22 1.12 23.38; Si -1.24 3.63 23.39; Si -3.85 1.10 23.41"}}, "notes_on_the_results": {"doubts": ["With the film polarised upwards, the top electrode's plane 1, counted from the film, rearranged, with atoms 0.6 Å (rms) from its crystal's sites.", "With the film polarised upwards, the top face's electron barrier hardly rises from PBEsol to r²SCAN+rVV10, though the gap does, so electrons in the film probably pin it, and its value with HSE06's edges may be too high.", "With the film polarised downwards, the top electrode's plane 1, counted from the film, rearranged, with atoms 0.5 Å (rms) from its crystal's sites."]}, "run_times": ["r²SCAN+rVV10 relaxation of the film's bulk crystal in VASP (12 atoms): 974 s on 32 vCPUs (AMD EPYC).", "r²SCAN+rVV10, PBEsol, LDA, RPBE, TASK band edges of the film's bulk crystal in VASP (12 atoms): 110 s on 32 vCPUs (AMD EPYC).", "HSE06 band edges of the film's bulk crystal in VASP (12 atoms): 2,856 s on 32 vCPUs (AMD EPYC).", "r²SCAN+rVV10 Berry phases and PBEsol optical permittivity of the film's bulk crystal in VASP (12 atoms): 1,084 s on 32 vCPUs (AMD EPYC).", "r²SCAN+rVV10 relaxation of an electrode's bulk crystal in VASP (12 atoms): 708 s on 16 vCPUs (AMD EPYC).", "r²SCAN+rVV10 relaxation and single points of a molecule in VASP, 2 runs (2 atoms): 117 to 313 s each on 16 vCPUs (AMD EPYC).", "search for an interface's structure with the learned potential PET-MAD, 4 runs (46 to 48 atoms): 239 to 394 s each on 32 vCPUs (AMD EPYC, Intel Xeon).", "first relaxation of a capacitor with the learned potential PET-MAD, 12 runs (58 to 72 atoms): 10 to 22 s each on 8 vCPUs (AMD EPYC, Intel Xeon).", "r²SCAN+rVV10 relaxation of a capacitor in VASP, with steps from PET-MAD, 12 runs (58 to 72 atoms): 584 to 1,648 s each on 32 vCPUs (AMD EPYC, Intel Xeon).", "r²SCAN+rVV10 single point of a capacitor in VASP, with Bader charges by critic2, 3 runs (70 to 72 atoms): 313 to 522 s each on 32 vCPUs (AMD EPYC).", "PBEsol, LDA, RPBE single points of a capacitor in VASP, 3 runs (70 to 72 atoms): 362 to 490 s each on 32 vCPUs (AMD EPYC, Intel Xeon).", "PBEsol single point of a capacitor in VASP, 3 runs (70 to 72 atoms): 251 to 423 s each on 32 vCPUs (AMD EPYC, Intel Xeon).", "r²SCAN+rVV10 single point of a capacitor with spin in VASP, 3 runs (70 to 72 atoms): 965 to 1,144 s each on 32 vCPUs (AMD EPYC, Intel Xeon).", "TASK single point of a capacitor in VASP, 3 runs (70 to 72 atoms): 278 to 587 s each on 32 vCPUs (AMD EPYC, Intel Xeon).", "r²SCAN+rVV10 band edges and Berry phase of a crystal that repeats the film's middle in VASP, 3 runs (12 atoms): 76 to 104 s each on 32 vCPUs (AMD EPYC, Intel Xeon)."]}